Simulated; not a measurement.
{"formula": "Sr3CuMnO6", "space_group": "C2/c", "property": "band gap", "method": {"name": "HSE06, without phonons or spin–orbit coupling", "program": "dft", "known_error": "In our tests on 44 magnetic insulators of 3d metals, HSE06 missed the measured gap, mostly an edge of absorption, by 0.7 eV on average, and was usually too wide."}, "notes": ["HSE06's band edges were sought on its k-mesh, at points where the ground state's bands lie at or near their edges, and where its own levels pointed to a narrower gap. So a place that symmetry doesn't fix is usually taken from those bands, and is only rough.", "Excitations within a partly filled d shell can absorb light far below this gap.", "Coordinates of k are in the reciprocal axes of the conventional cell.", "The remaining notes are on the crystal's structure and ground state.", "r²SCAN binds monovalent Cu in oxides too weakly against divalent Cu and the metal, by about 0.1 eV for each Cu atom in our test against measurement. So it makes Cu₂O unstable against CuO and Cu, though the real one is stable.", "r²SCAN+U can choose the wrong magnetic order, or give one to a crystal that really has none."], "values": {"band_gap_eV": 3.63, "gap_type": "indirect", "valence_top_at": "near k = (0.4, 0.06, 0.43)", "conduction_bottom_at": "Γ", "least_direct_gap_eV": 3.77, "least_direct_gap_at": "near k = (0.3, 0, 0.34)", "sizes_of_the_largest_moments_within_atomic_spheres_μB": {"Mn": 2.65, "Cu": 0.7, "O": 0.1}}, "structure": {"cell": {"a": 9.092, "b": 9.65, "c": 6.635, "beta": 93.45}, "sites": [["Sr", "4e", 0, 0.1018, 0.25], ["Sr", "8f", 0.1843, 0.4262, 0.38], ["Cu", "4e", 0, 0.7009, 0.25], ["Mn", "4c", 0.25, 0.25, 0], ["O", "8f", 0.0622, 0.3356, 0.0393], ["O", "8f", 0.1478, 0.0821, 0.9278], ["O", "8f", 0.2166, 0.3118, 0.7233]], "relaxed_in": "r²SCAN+U (U = 1.7 eV on Mn)", "starting_structure": "a calculated one from the Open Quantum Materials Database"}, "ground_state": {"method": "r²SCAN+U", "program": "dft", "energy_above_hull_meV_per_atom": 16, "band_gap_eV": 1.57, "magnetic_order": "antiferromagnetic"}, "run_times": {"this_property": ["HSE06 single point with band energies (22 atoms, 30 k-points, bands at 7 k-points, spin-polarised): 1.9 min on 16 vCPUs (AMD EPYC)."]}}